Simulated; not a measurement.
{"material": "NiAl on diamond(110)", "family": "contacts to diamond", "design": {"semiconductor": "diamond", "face": "(110)", "contact": "NiAl", "termination": null}, "name": "NiAl on diamond(110)", "semiconductor": "diamond", "semiconductor_face": "(110)", "contact": "NiAl", "contact_structure": "CsCl type", "contact_space_group": "Pm-3m", "spin": "none, so any magnetic order is left out", "terminating_element": null, "segregated_element": null, "method": "Periodic cells of alternating semiconductor and contact, each with two interfaces and its own orientation of the contact, which takes the strain. The learned potential PET-MAD chose each cell's endings and arrangement. Our DFT code then relaxed all but the semiconductor's middle in r²SCAN (PAW, 480 eV). A barrier joins r²SCAN's Fermi level to the bulk's HSE06 band edges through the electrostatic potential in that middle, with spin–orbit coupling in the valence edge. It and the interface energy are means of the cell's two interfaces. The interface energy is against the bulk semiconductor and the strained contact, whose strain energy is the learned potential's, at the chemical potentials given, which are in the middle of any range that is left free, and against the pure element for any added atoms. That with no reservoir has each cell at the potentials that favour it least, of those that the two crystals allow. A relaxation has settled once its forces are under 0.12 eV/Å and the next step promises under 0.03 eV, or once they are under 0.35 eV/Å and two steps have gained under 0.03 eV.", "check_against_measurements": {"summary": "This method failed its comparison with measurements on such contacts. Against published hole barriers of 38 contacts on bare or terminated diamond, it was 0.62 eV off (root mean square), and 0.31 eV too high on average. The difference between two contacts or terminations was 0.66 eV off, which ties with the 0.67 eV of predicting none. Compounds and interface energies are unchecked. That comparison came before terminated faces were made to keep their order, and a rerun of most of those cases was no better. The calculated gap is 5.30 eV, against a measured 5.47 (as quoted by Baumann and Nemanich, Journal of Applied Physics 83, 2072, 1998). So these values are this method's, and aren't known to be a real contact's.", "properties": {}}, "notes": ["with one cell, the barrier is that of the arrangement found, and another search could give a different one", "every interface is clean and at 0 K; the search lets the outer 3 to 4 Å of each crystal mix, which for a reactive metal can take up most or all of the contact, as that may be only 11 Å thick", "the search is short and can miss the lowest arrangement, and the barriers have no image lowering or band bending", "the k-mesh is shifted to leave out the zone's centre, so states at a band's very edge aren't sampled; a negative barrier means that the Fermi level lies in the band, and its size is rough", "VASP supplied the band edges' small steps from the k-mesh to the true extrema, and the spin–orbit shift"], "electron_barrier_eV": 4.11, "hole_barrier_eV": 1.19, "hse06_band_gap_eV": 5.3, "interface_energy_J_per_m2": 3.9, "interface_energy_with_no_reservoir_J_per_m2": 4.2, "values_are": "means over the cells", "cells_without_a_result": 0, "barrier_standard_error_eV": 0.14, "barrier_standard_error_is": "from the 0.14 eV by which such a contact's cells usually scatter", "chemical_potentials_against_the_elements_eV": {"C": 0.0, "Ni": -0.68, "Al": -0.68}, "cells": [{"contact_face": "(110)", "contact_strains_percent": [1.5, 1.5], "area_angstrom2": 35.9, "formula": "C112Al21Ni19", "electron_barrier_eV": 4.11, "hole_barrier_eV": 1.19, "interface_energy_J_per_m2": 3.9, "k_mesh": [6, 4, 1], "largest_force_eV_per_angstrom": 0.323, "relaxation_settled": true, "thickest_mixed_layer_angstrom": 0.0, "contact_atoms": 40, "contact_atoms_over_3.6_angstrom_from_the_semiconductors": 28, "structure_from_the_learned_potential": {"lattice_angstrom": [[5.035, 0.0, 0.0], [0.0, 7.121, 0.0], [-0.47, -2.982, 31.516]], "species": ["Al", "Al", "Al", "Ni", "Ni", "Ni", "Al", "Ni", "Ni", "Al", "Al", "C", "C", "C", "C", "C", "C", "C", "C", "C", "C", "C", "C", "C", "C", "C", "C", "C", "C", "C", "C", "C", "C", "C", "C", "C", "C", "C", "C", "C", "C", "C", "C", "C", "C", "C", "C", "C", "C", "C", "C", "C", "C", "C", "C", "C", "C", "C", "C", "C", "C", "C", "C", "C", "C", "C", "C", "C", "C", "C", "C", "C", "C", "C", "C", "C", "C", "C", "C", "C", "C", "C", "C", "C", "C", "C", "C", "C", "C", "C", "C", "C", "C", "C", "C", "C", "C", "C", "C", "C", "C", "C", "C", "C", "C", "C", "C", "C", "C", "C", "C", "C", "C", "C", "C", "C", "C", "C", "C", "C", "C", "C", "C", "Al", "Al", "Ni", "Ni", "Al", "Ni", "Ni", "Ni", "Al", "Al", "Al", "Ni", "Al", "Ni", "Al", "Ni", "Al", "Ni", "Al", "Ni", "Al", "Ni", "Al", "Ni", "Al", "Ni", "Al", "Ni", "Al"], "cartesian_positions_angstrom": [[1.488, 6.384, -11.781], [4.833, 1.635, -11.785], [3.158, 4.011, -11.699], [2.281, 1.754, -11.745], [4.04, 6.263, -11.755], [0.64, 4.007, -11.547], [3.168, 0.444, -10.028], [2.434, 5.392, -9.689], [3.866, 2.634, -9.701], [1.301, 2.439, -9.652], [5.001, 5.566, -9.654], [-0.006, 0.014, -8.209], [1.245, 0.877, -8.213], [1.269, 4.43, -8.185], [2.522, 3.562, -8.18], [5.01, 3.576, -8.181], [3.758, 4.446, -8.175], [3.781, 0.878, -8.153], [2.493, 0.009, -8.15], [1.26, 5.343, -6.926], [-0.004, 6.226, -6.931], [2.515, 2.657, -6.924], [1.253, 1.78, -6.933], [3.774, 1.782, -6.924], [3.773, 5.348, -6.923], [2.52, 6.222, -6.918], [-0.005, 2.664, -6.921], [1.255, 4.451, -5.664], [2.516, 3.563, -5.665], [1.26, 0.89, -5.671], [3.779, 4.45, -5.668], [5.041, -0.005, -5.67], [2.519, 7.122, -5.659], [0.002, 3.561, -5.664], [3.782, 0.886, -5.662], [1.26, 1.783, -4.408], [3.78, 5.337, -4.406], [2.521, 2.668, -4.407], [5.032, 2.667, -4.409], [2.521, 6.23, -4.405], [0.002, 6.232, -4.406], [1.26, 5.34, -4.41], [3.775, 1.777, -4.409], [0.0, 0.0, -3.147], [3.777, 4.451, -3.147], [0.0, 3.561, -3.147], [3.777, 0.89, -3.147], [2.518, 0.0, -3.147], [1.259, 4.451, -3.147], [2.518, 3.561, -3.147], [1.259, 0.89, -3.147], [1.259, 1.78, -1.888], [0.0, 6.231, -1.888], [1.259, 5.341, -1.888], [0.0, 2.67, -1.888], [3.777, 1.78, -1.888], [2.518, 6.231, -1.888], [3.777, 5.341, -1.888], [2.518, 2.67, -1.888], [2.518, 3.561, -0.629], [1.259, 0.89, -0.629], [2.518, 0.0, -0.629], [1.259, 4.451, -0.629], [0.0, 3.561, -0.629], [3.777, 0.89, -0.629], [0.0, 0.0, -0.629], [3.777, 4.451, -0.629], [3.777, 5.341, 0.629], [2.518, 2.67, 0.629], [3.777, 1.78, 0.629], [2.518, 6.231, 0.629], [1.259, 5.341, 0.629], [0.0, 2.67, 0.629], [1.259, 1.78, 0.629], [0.0, 6.231, 0.629], [0.0, 0.0, 1.888], [3.777, 4.451, 1.888], [0.0, 3.561, 1.888], [3.777, 0.89, 1.888], [2.518, 0.0, 1.888], [1.259, 4.451, 1.888], [2.518, 3.561, 1.888], [1.259, 0.89, 1.888], [1.259, 1.78, 3.147], [0.0, 6.231, 3.147], [1.259, 5.341, 3.147], [0.0, 2.67, 3.147], [3.777, 1.78, 3.147], [2.518, 6.231, 3.147], [3.777, 5.341, 3.147], [2.518, 2.67, 3.147], [1.267, 4.452, 4.403], [2.526, 3.558, 4.408], [1.266, 0.892, 4.412], [5.043, 0.001, 4.409], [3.781, 0.887, 4.407], [2.52, -0.002, 4.41], [3.785, 4.453, 4.413], [5.044, 3.556, 4.41], [1.271, 5.338, 5.667], [3.786, 1.782, 5.665], [0.015, 2.668, 5.666], [2.53, 6.227, 5.667], [0.012, 6.232, 5.669], [2.527, 2.674, 5.671], [1.275, 1.781, 5.673], [3.788, 5.34, 5.669], [3.79, 0.885, 6.928], [2.534, 7.122, 6.927], [1.27, 4.447, 6.926], [0.016, 3.563, 6.926], [3.796, 4.442, 6.928], [5.046, 0.008, 6.93], [1.274, 0.888, 6.932], [2.53, 3.563, 6.935], [3.774, 1.791, 8.153], [0.026, 2.656, 8.156], [3.811, 5.344, 8.187], [0.01, 6.228, 8.187], [2.556, 6.209, 8.187], [1.259, 5.357, 8.182], [1.274, 1.792, 8.214], [2.526, 2.654, 8.214], [1.218, 0.235, 9.653], [2.554, 4.232, 9.659], [3.682, 0.043, 9.709], [0.086, 4.41, 9.701], [4.369, 2.239, 10.031], [1.88, 5.786, 11.558], [0.233, 0.926, 11.744], [3.509, 3.536, 11.763], [4.395, 5.787, 11.699], [1.027, 3.411, 11.782], [2.715, 1.04, 11.786], [1.868, 2.224, 13.748], [4.386, 2.223, 13.743], [3.594, 6.98, 13.761], [1.059, 6.943, 13.744], [0.14, 4.59, 13.772], [2.669, 4.63, 13.75], [0.192, 1.032, 15.775], [2.706, 1.033, 15.749], [1.85, 5.781, 15.746], [4.371, 5.78, 15.77], [3.539, 3.406, 15.76], [1.02, 3.407, 15.76], [3.484, 6.955, 17.756], [0.982, 6.994, 17.777], [0.175, 4.589, 17.772], [2.691, 4.591, 17.777], [1.904, 2.224, 17.746], [4.408, 2.185, 17.773]]}, "structure_relaxed_in_r2scan": {"lattice_angstrom": [[5.035, 0.0, 0.0], [0.0, 7.121, 0.0], [-0.453, -2.971, 31.554]], "species": ["Al", "Al", "Al", "Ni", "Ni", "Ni", "Al", "Ni", "Ni", "Al", "Al", "C", "C", "C", "C", "C", "C", "C", "C", "C", "C", "C", "C", "C", "C", "C", "C", "C", "C", "C", "C", "C", "C", "C", "C", "C", "C", "C", "C", "C", "C", "C", "C", "C", "C", "C", "C", "C", "C", "C", "C", "C", "C", "C", "C", "C", "C", "C", "C", "C", "C", "C", "C", "C", "C", "C", "C", "C", "C", "C", "C", "C", "C", "C", "C", "C", "C", "C", "C", "C", "C", "C", "C", "C", "C", "C", "C", "C", "C", "C", "C", "C", "C", "C", "C", "C", "C", "C", "C", "C", "C", "C", "C", "C", "C", "C", "C", "C", "C", "C", "C", "C", "C", "C", "C", "C", "C", "C", "C", "C", "C", "C", "C", "Al", "Al", "Ni", "Ni", "Al", "Ni", "Ni", "Ni", "Al", "Al", "Al", "Ni", "Al", "Ni", "Al", "Ni", "Al", "Ni", "Al", "Ni", "Al", "Ni", "Al", "Ni", "Al", "Ni", "Al", "Ni", "Al"], "cartesian_positions_angstrom": [[1.474, 6.367, -11.795], [4.836, 1.638, -11.796], [3.153, 4.003, -11.731], [2.301, 1.73, -11.788], [4.012, 6.275, -11.796], [0.634, 4.002, -11.636], [3.161, 0.439, -10.04], [2.448, 5.342, -9.687], [3.863, 2.662, -9.688], [1.299, 2.428, -9.631], [5.01, 5.572, -9.636], [0.001, 0.01, -8.21], [1.253, 0.864, -8.21], [1.277, 4.44, -8.173], [2.528, 3.568, -8.169], [5.022, 3.57, -8.172], [3.771, 4.442, -8.162], [3.795, 0.871, -8.143], [2.506, 0.019, -8.151], [1.261, 5.348, -6.918], [-0.001, 6.231, -6.929], [2.516, 2.656, -6.925], [1.255, 1.773, -6.929], [3.776, 1.795, -6.929], [3.774, 5.357, -6.922], [2.52, 6.225, -6.93], [-0.0, 2.662, -6.922], [1.251, 4.442, -5.661], [2.515, 3.556, -5.662], [1.257, 0.882, -5.664], [3.774, 4.45, -5.667], [5.029, -0.001, -5.666], [2.516, 7.122, -5.664], [-0.009, 3.555, -5.664], [3.771, 0.891, -5.666], [1.26, 1.778, -4.409], [3.777, 5.34, -4.406], [2.515, 2.668, -4.401], [5.034, 2.663, -4.406], [2.515, 6.228, -4.409], [-0.001, 6.231, -4.401], [1.255, 5.339, -4.407], [3.771, 1.78, -4.403], [0.0, 0.0, -3.147], [3.777, 4.451, -3.147], [0.0, 3.561, -3.147], [3.777, 0.89, -3.147], [2.518, 0.0, -3.147], [1.259, 4.451, -3.147], [2.518, 3.561, -3.147], [1.259, 0.89, -3.147], [1.259, 1.78, -1.888], [0.0, 6.231, -1.888], [1.259, 5.341, -1.888], [0.0, 2.67, -1.888], [3.777, 1.78, -1.888], [2.518, 6.231, -1.888], [3.777, 5.341, -1.888], [2.518, 2.67, -1.888], [2.518, 3.561, -0.629], [1.259, 0.89, -0.629], [2.518, 0.0, -0.629], [1.259, 4.451, -0.629], [0.0, 3.561, -0.629], [3.777, 0.89, -0.629], [0.0, 0.0, -0.629], [3.777, 4.451, -0.629], [3.777, 5.341, 0.629], [2.518, 2.67, 0.629], [3.777, 1.78, 0.629], [2.518, 6.231, 0.629], [1.259, 5.341, 0.629], [0.0, 2.67, 0.629], [1.259, 1.78, 0.629], [0.0, 6.231, 0.629], [0.0, 0.0, 1.888], [3.777, 4.451, 1.888], [0.0, 3.561, 1.888], [3.777, 0.89, 1.888], [2.518, 0.0, 1.888], [1.259, 4.451, 1.888], [2.518, 3.561, 1.888], [1.259, 0.89, 1.888], [1.259, 1.78, 3.147], [0.0, 6.231, 3.147], [1.259, 5.341, 3.147], [0.0, 2.67, 3.147], [3.777, 1.78, 3.147], [2.518, 6.231, 3.147], [3.777, 5.341, 3.147], [2.518, 2.67, 3.147], [1.26, 4.448, 4.404], [2.513, 3.553, 4.404], [1.26, 0.887, 4.398], [5.035, 0.001, 4.406], [3.772, 0.885, 4.408], [2.514, -0.003, 4.407], [3.77, 4.445, 4.404], [5.034, 3.56, 4.412], [1.258, 5.341, 5.659], [3.777, 1.781, 5.665], [-0.002, 2.666, 5.667], [2.516, 6.226, 5.661], [-0.002, 6.23, 5.666], [2.515, 2.663, 5.663], [1.253, 1.779, 5.659], [3.774, 5.341, 5.658], [3.774, 0.876, 6.927], [2.51, 7.127, 6.916], [1.255, 4.442, 6.916], [-0.006, 3.574, 6.924], [3.771, 4.437, 6.916], [5.035, 0.015, 6.92], [1.255, 0.895, 6.923], [2.513, 3.554, 6.927], [3.759, 1.797, 8.143], [0.009, 2.653, 8.142], [3.78, 5.345, 8.162], [-0.015, 6.221, 8.161], [2.529, 6.217, 8.167], [1.237, 5.35, 8.166], [1.254, 1.798, 8.2], [2.51, 2.645, 8.204], [1.206, 0.239, 9.621], [2.534, 4.215, 9.629], [3.676, 0.002, 9.684], [0.061, 4.441, 9.678], [4.374, 2.228, 10.033], [1.867, 5.78, 11.626], [0.199, 0.931, 11.777], [3.525, 3.508, 11.789], [4.384, 5.779, 11.72], [1.027, 3.415, 11.785], [2.699, 1.024, 11.786], [1.868, 2.222, 13.745], [4.386, 2.213, 13.76], [3.584, 6.968, 13.756], [1.052, 6.942, 13.757], [0.131, 4.585, 13.777], [2.663, 4.62, 13.76], [0.187, 1.032, 15.788], [2.702, 1.027, 15.759], [1.853, 5.776, 15.754], [4.375, 5.782, 15.783], [3.538, 3.404, 15.771], [1.021, 3.404, 15.771], [3.494, 6.962, 17.786], [0.99, 6.989, 17.786], [0.174, 4.587, 17.798], [2.693, 4.596, 17.783], [1.912, 2.224, 17.767], [4.416, 2.19, 17.784]]}}], "notes_on_the_results": {"notes": ["the search could add or remove atoms at the chemical potentials given, as if from a reservoir, and the interface energy includes what that gained; had the two crystals been their only source, with pure elements left over, the same cells would give 4.20 J/m², or less if those elements reacted in turn"]}, "run_times": ["structure search with the learned potential PET-MAD (152 atoms): 913 s on 16 vCPUs (AMD EPYC).", "r²SCAN relaxation in our DFT code (152 atoms): 135 s on 16 vCPUs (AMD EPYC).", "r²SCAN single point in our DFT code (152 atoms): 311 s on 16 vCPUs (AMD EPYC)."]}